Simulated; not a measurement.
{"formula": "V2Ni9Si", "space_group": "P4/mmm", "property": "relaxed structure and formation energy", "method": {"name": "r²SCAN", "program": "dft", "known_error": "On magnetic metals in our tests, it missed measured formation enthalpies by 0.08 eV per atom and volumes by 2% on average. Its competing phases and elements may have used any of our builds. Put on one zero, their energies agreed within 0.13 meV per atom in nine of ten, but about one magnetic run in fifty ended in another state."}, "notes": ["A learned potential took the relaxation's first steps, and DFT finished it. No distortion of lower symmetry was looked for, except any that an order of spins or orbitals brings, so the crystal may be unstable against one.", "The hull is built from a list of measured and predicted phases of these elements, in the same method. Most of those were relaxed by a learned potential and then loosely by DFT, which in a few left the potential's cell as it was.", "In our tests the cohesive energies of 22 transition metals missed by 0.4 eV per atom on average, and a compound carries its elements' errors in proportion.", "The states at the Fermi level are averaged over about 0.1 eV.", "A label such as Ni1 counts that element's sites, in the structure's order.", "The formation energy is relative to bcc V, ferromagnetic fcc Ni and diamond Si.", "Our list of phases has no other structure of this formula, so none was compared.", "r²SCAN can give a metal moments that are too large, or that the real one lacks, and can choose the wrong order."], "values": {"formation_energy_eV_per_atom": -0.259, "energy_above_hull_meV_per_atom": 35, "cohesive_energy_eV_per_atom": 4.92, "band_gap_eV": 0.0, "states_at_fermi_level_per_eV_per_atom": 0.82, "unenhanced_sommerfeld_coefficient_mJ_per_K2_per_mol_of_atoms": 1.94, "density_g_per_cm3": 8.47, "volume_Å3_per_atom": 10.75, "magnetic_order": "antiferromagnetic", "kind_of_order_is_decided_in_this_method": true, "net_moment_μB_per_formula_unit": 0.0, "dimensions_of_bonding": 3, "is_polar": false, "nearest_neighbours_Å": {"Ni–Ni": 2.46, "Ni–Si": 2.46, "V–Ni": 2.47}, "neighbours": {"V": "12 Ni (4 at 2.47, 4 at 2.48 and 4 at 2.50 Å) [cuboctahedron]", "Ni1": "8 Ni at 2.46 Å and 4 Si at 2.48 Å [cuboctahedron]", "Ni2": "8 Ni (4 at 2.48 and 4 at 2.49 Å) and 4 V at 2.50 Å [cuboctahedron]", "Ni3": "4 V at 2.48 Å and 8 Ni at 2.49 Å [cuboctahedron]", "Ni4": "8 Ni (2 at 2.46, 4 at 2.48 and 2 at 2.49 Å), 2 Si at 2.46 Å and 2 V at 2.47 Å [cuboctahedron]", "Si": "12 Ni (8 at 2.46 and 4 at 2.48 Å) [cuboctahedron]"}, "shortest_distances_of_other_pairs_Å": {"V–Si": 3.47, "V–V": 3.5, "Si–Si": 3.5}, "lowest_mixture_of_other_formulas": [{"formula": "VNi3", "space_group": "I4/mmm", "share_of_atoms": 0.667, "formation_energy_eV_per_atom": -0.223, "structure_is_from": "the Materials Project"}, {"formula": "Ni3Si", "space_group": "Pm-3m", "share_of_atoms": 0.333, "formation_energy_eV_per_atom": -0.437, "structure_is_from": "the Materials Project"}], "energy_above_that_mixture_meV_per_atom": 35}, "structure": {"cell": {"a": 3.504, "c": 10.51}, "sites": [["V", "2g", 0, 0, 0.33], ["Ni", "1c", 0.5, 0.5, 0], ["Ni", "2e", 0, 0.5, 0.5], ["Ni", "2h", 0.5, 0.5, 0.3319], ["Ni", "4i", 0, 0.5, 0.1642], ["Si", "1a", 0, 0, 0]], "relaxed_in": "r²SCAN", "before_relaxation": {"source": "a calculated one from the Alexandria database", "space_group": "P4/mmm", "cell": {"a": 3.547, "c": 10.596}, "sites": [["V", "2g", 0, 0, 0.3298], ["Ni", "1c", 0.5, 0.5, 0], ["Ni", "2e", 0, 0.5, 0.5], ["Ni", "2h", 0.5, 0.5, 0.3328], ["Ni", "4i", 0, 0.5, 0.1652], ["Si", "1a", 0, 0, 0]]}}, "notes_on_the_results": {"notes": ["The relaxed crystal is itself among the listed phases, one from Alexandria."]}, "run_times": {"relaxation_and_ground_state": ["The learned potential PET-OMat, first guess at the structure, which DFT may not use (12 atoms): 12 s on 4 vCPUs (AMD EPYC).", "r²SCAN single point, 6 runs (12 atoms): from 12 s (100 k-points, spin-polarised) to 30 s (384 k-points, spin-polarised, light settings) on 4 vCPUs (AMD EPYC), summing to 2.1 min.", "r²SCAN single point, 10 runs (spin-polarised): from 14 s (24 atoms, 200 k-points, light settings) to 2.3 min (48 atoms, 96 k-points, light settings) on 16 vCPUs, summing to 5.1 min.", "r²SCAN relaxation (12 atoms, 288 k-points, spin-polarised, 5 steps): 13 s on 16 vCPUs (AMD EPYC).", "r²SCAN single point, 4 runs (24 atoms, spin-polarised, light settings): from 42 s (200 k-points) to 2.3 min (192 k-points) on 16 vCPUs, summing to 4.9 min.", "r²SCAN single point with band energies (24 atoms, 400 k-points, bands at 87 k-points, spin-polarised): 52 s on 16 vCPUs (AMD EPYC).", "Together these used 3.1 vCPU-hours."]}}